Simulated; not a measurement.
{"fragment": "C", "formula": "C", "face": "Mo₅Si₃(110)", "about": "Part of a network of reactions for the thermal atomic layer deposition of Mo5Si3 on itself. The slab was cut from the crystal at rev-vdW-DF2's lattice (a = 9.661, c = 4.905 Å), and is 6.8 Å thick, with its lowest 39% of atoms held and Si outermost. In rev-vdW-DF2 it had the lowest surface energy of 18 endings of 3 low-index faces that aren't polar, each in its smallest cell, at chemical potentials midway between those of the film's equilibria with its two neighbouring solids. In rev-vdW-DF2's tests of this slab with Cl, CO and an adatom, a finer k-mesh than the energies' moved an energy of adsorption by up to 0.01 eV (0.7%), a wider cell (where the site was the same) by 0.010 eV (0.5%), and more held layers by 0.11 eV (5.8%), where the percentages are of those energies' mean size.", "method": "Plane-wave PAW DFT. rev-vdW-DF2 made the structures and vibrations, from starts that learned potentials proposed, and r²SCAN+rVV10, optB88-vdW and RPBE are single points on those structures. optB88-vdW is close kin to rev-vdW-DF2, so their agreement shows little, and RPBE has no dispersion, so it binds large fragments too weakly. A star marks what is adsorbed. Each fragment is alone in its cell on a clean face, where a film that grows is crowded and rough. Energies are electronic, with no zero-point energy unless they say so. The slab is Mo30Si24, with its lowest 21 atoms held, in a cell of 1.01 nm² by 20 Å, with a dipole correction. Its k-mesh is 2×2 shifted for structures and 3×3 for energies, which are extrapolated from a Gaussian smearing of 0.2 eV. Each energy had a search for lower electronic states. rev-vdW-DF2's also tested for a magnet, and the other methods have spin only where it found one. Free molecules and solids were relaxed in rev-vdW-DF2 too, in cells and meshes of their own, and each method has one cutoff for them and the slab. Atoms count as bonded within 1.22 times the sum of their covalent radii plus 0.1 Å, and hollows of different stacking aren't told apart. Wavenumbers are with the slab held still, so by the reduced mass the stretch of a bond to one of its atoms is too low, by up to about half where that atom is much the lighter.", "search": "The learned potential PET-MAD relaxed 32 starts, which were made by docking it at random sites. Another learned potential relaxed 48 more starts. DFT relaxed 2 of the proposed structures.", "known_errors": ["Against 9 binding energies of H, O and small molecules on Ru, Rh and Ir, derived from measurements, the mean absolute error was 0.33 eV (29% of the mean size) in rev-vdW-DF2, 0.49 (43%) in r²SCAN+rVV10, 0.33 (29%) in optB88-vdW and 0.29 (25%) in RPBE. In rev-vdW-DF2, all of them were too strong. RPBE's error is mostly that of NH₃ and two alkanes, which it binds too weakly or not at all. In rev-vdW-DF2, 7 differences between them of over 0.2 eV (0.61 on average) were 25% off, and 100% had the right sign. So rev-vdW-DF2 missed our pass mark (0.2 eV and 25%, with differences under 50% off and 85% right in sign). Trends between faces are barely tested. No measured case had a halogen, a precursor or a large ligand, or was on Mo or a compound.", "A random 75 early fragments were searched again, about three times as hard and from another seed. In rev-vdW-DF2 that found a state over 0.1 eV lower (3% of a mean formation energy) in 6 of them, by at most 0.8 eV. The larger ones among them had had about 50 to 65 starts on PET-MAD, where later ones have 112."], "formation_energy_eV": {"reaction": "CH4(g) → C* + 2 H2(g)", "rev-vdW-DF2": 2.12, "r²SCAN+rVV10": 2.29, "optB88-vdW": 2.11, "RPBE": 2.44, "range": "0.33 eV, 15% of their mean size (0.18 eV without RPBE)", "signs": "agree"}, "in_rev-vdW-DF2": {"bonded": "C to 2 Mo and 1 Si", "bonds_to_the_slab_Å": {"C1–Si(s)": [1.89], "C1–Mo(s)": [1.98, 1.98]}, "bader_charge_e": -1.4, "work_function_eV": {"clean": 4.92, "with_it": 5.02}, "d_band_centre_of_the_bonded_atoms_when_clean_eV": -0.32, "largest_move_of_a_slab_atom_Å": 0.17, "wavenumbers_cm-1": "491 516 601", "poses_and_their_eV_above_it_on_the_structures_mesh": [["C to 2 Mo and 1 Si", 0.0], ["C to 1 Mo and 2 Si", 0.4]], "structure_Å": "C1 0.00 0.00 0.17; Si(s) -1.20 1.11 -0.78; Mo(s) 1.63 0.42 -0.88; Mo(s) -0.30 -1.66 -0.88"}, "run_times": ["a search for a fragment's poses with the learned potential PET-MAD (55 atoms): 76 s on 16 vCPUs (Intel Xeon).", "relaxations with a learned potential, and not DFT (55 atoms): 4 s on one shared H100.", "rev-vdW-DF2 relaxation of a slab, 3 runs (54 to 55 atoms): 20 to 53 s each on 16 vCPUs (AMD EPYC, Intel Xeon).", "rev-vdW-DF2 single point on a slab, with a search for lower electronic states, 3 runs (54 to 55 atoms): 11 to 288 s each on 16 vCPUs (AMD EPYC, Intel Xeon).", "r²SCAN+rVV10 single point on a slab, with a search for lower electronic states, 2 runs (54 to 55 atoms): 148 to 190 s each on 16 vCPUs (Intel Xeon).", "optB88-vdW single point on a slab, with a search for lower electronic states, 2 runs (54 to 55 atoms): 24 to 48 s each on 16 vCPUs (AMD EPYC, Intel Xeon).", "RPBE single point on a slab, with a search for lower electronic states, 2 runs (54 to 55 atoms): 32 to 40 s each on 16 vCPUs (Intel Xeon).", "rev-vdW-DF2 force constants of an adsorbate by finite differences in the DFT code (55 atoms): 81 s on 16 vCPUs (AMD EPYC)."]}